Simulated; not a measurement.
{"formula": "Y3Ni7Rh2", "space_group": "R-3m", "property": "plasma frequency and Fermi velocity", "method": {"name": "r²SCAN", "program": "The DFT code and BoltzTraP2 26.3.1", "known_error": "In our tests on 28 metals, its plasma frequencies missed the measured ones by 13% in the median and were mostly too high, most of all in the magnets Fe and FeSn, at 1.7 and 2.6 times the measured."}, "notes": ["BoltzTraP2 interpolated the bands from 826 irreducible k-points. The sums over the Fermi surface are at 300 K, without spin–orbit coupling. The plasma frequency is Drude's, unscreened. All electrons are taken to have one mean free path λ, which isn't calculated. Correlations that make electrons heavier are left out.", "These are the figures of the magnetic order that is given, and can change much with that order."], "caution": "The crystal's structure or ground state is in some doubt; see the notes after the results.", "values": {"plasma_frequency_eV": 2.74, "rms_fermi_velocity_1e5_m_per_s": 2.06, "resistivity_times_mean_free_path_1e-16_ohm_m2": 16.2, "lowest_plasma_frequency_eV": 2.62, "highest_plasma_frequency_eV": 2.8, "resistivity_times_mean_free_path_along_best_axis_1e-16_ohm_m2": 15.8, "resistivity_times_mean_free_path_along_worst_axis_1e-16_ohm_m2": 17.1, "spin_polarisation_of_current_percent": 15}, "structure": {"cell": {"a": 4.98, "c": 24.829}, "sites": [["Y", "3a", 0, 0, 0], ["Y", "6c", 0, 0, 0.139], ["Ni", "3b", 0, 0, 0.5], ["Ni", "18h", 0.1667, 0.8333, 0.2487], ["Rh", "6c", 0, 0, 0.3322]], "relaxed_in": "r²SCAN", "starting_structure": "a calculated one from the Alexandria database"}, "ground_state": {"method": "r²SCAN", "program": "dft", "energy_above_hull_meV_per_atom": 71, "magnetic_order": "ferromagnetic", "kind_of_order_is_decided_in_this_method": false}, "notes_on_the_results": {"notes": ["The plasma frequency is 2.80 eV in the ab plane and 2.62 along c, with a root mean square of 2.74.", "The resistivity times λ is 15.8 × 10⁻¹⁶ Ω m² in the ab plane and 17.1 along c, with a harmonic mean of 16.2.", "The mean plasma frequency is 2.08 eV for the majority spin and 1.79 eV for the minority spin, which add in squares. In these sums the two spins have 0.26 and 0.75 states per eV and atom, with root-mean-square velocities of 3.07 and 1.56 × 10⁵ m/s. With one relaxation time, the current's spin polarisation is 15%, in favour of the majority spin.", "The remaining notes are on the crystal's structure and ground state.", "The magnetic order is undecided, since the lowest states are too close to rank with confidence. DFT often gives a metal weak moments that the real one lacks, so this one's may not be real.", "The ground state leaves out spin–orbit coupling, which is strong on Rh, and can change or remove the moments, and with them the order and any gap."]}, "run_times": {"this_property": ["r²SCAN single point with band energies, 9 runs (12 atoms, 512 k-points, spin-polarised): from 22 s (bands at 58 k-points) to 45 s (bands at 320 k-points) on 16 vCPUs (AMD EPYC), summing to 5.4 min.", "BoltzTraP2, band interpolation and Boltzmann transport, 4 runs (12 atoms): from 6 s (17 bands, 58 irreducible k-points) to 11 s (19 bands, 826 irreducible k-points) on 4 vCPUs (Intel Xeon), summing to 32 s.", "Together these used 89 vCPU-minutes."]}}